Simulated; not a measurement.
{"formula": "LiSr2AlSi2", "space_group": "Ibam", "property": "orbital make-up of the electronic states", "method": {"name": "r²SCAN, with Löwdin's projections of the states", "program": "our DFT code", "known_error": "In our tests on 61 crystals, our DFT code and VASP agreed within 0.05 eV on a centre and 1 point on a share nine times in ten, but another choice of orbitals often changes a share by 10 to 60% of itself, and typically moves a centre by 0.1 eV, or by 0.3 for an early metal's d and 0.7 for a metal's p."}, "notes": ["Our DFT code projects the states on free atoms' orbitals, made orthogonal by Löwdin's method, and our own script averages over energy, so counts and shares are approximate.", "A shell's centre is the mean energy of the middle 80% of its filled states, over all its element's atoms, and its marks are the means around their 10% and 90% points. Its count includes its share of the bonds, so a formally empty shell has one too.", "Energies are from the Fermi level, and states are counted down to −17 eV. A shell may have gaps between its marks, so its centre is a mean and needn't be a level. Weight in a distant band can pull a mark far out, and the centre too.", "Densities of states are of both spins, and are converged to about 5%, except beside narrow peaks and in dips. Those at the Fermi level are averaged over about 0.1 eV, so beside a steep edge they take in its tail.", "The rest of the states lies in shells that aren't named, such as most elements' outer s, or in no orbital, as between the atoms. Most metals' empty p shells aren't projected on, so their neighbours' counts and shares take in part of that weight.", "The empty d shell of Sr is projected on for the shares, and not for the counts.", "The d shell of Sr is wide enough to take in part of the neighbours' states, so its weight at the Fermi level can be too high."], "caution": "The crystal's structure or ground state is in some doubt; see the notes after the results.", "values": {"filled_shells": {"Al 3p": {"electrons_per_atom": 2.1, "centre_eV": -4.34, "lower_mark_eV": -8.0, "upper_mark_eV": -1.8}, "Si 3p": {"electrons_per_atom": 3.9, "centre_eV": -2.05, "lower_mark_eV": -4.2, "upper_mark_eV": -0.7}}, "states_at_the_fermi_level_per_eV_per_atom": 0.045, "mean_states_per_eV_per_atom_in_ranges_from_the_fermi_level": {"−1.5 to 0 eV": 0.36, "−0.3 to 0 eV": 0.071, "0 to 0.3 eV": 0.08, "0 to 1.5 eV": 0.41}, "shares_at_the_fermi_level_percent": {"Si 3p": 45, "Sr 4d": 30, "Al 3p": 6, "the rest": 18}, "states_at_the_fermi_level_per_eV_per_atom_of_its_element": {"Sr 4d": 0.041, "Al 3p": 0.016, "Si 3p": 0.061}}, "structure": {"cell": {"a": 6.309, "b": 14.424, "c": 6.295}, "sites": [["Li", "4a", 0, 0, 0.25], ["Sr", "8j", 0.2385, 0.163, 0], ["Al", "4b", 0.5, 0, 0.25], ["Si", "8j", 0.2309, 0.3981, 0]], "relaxed_in": "r²SCAN", "starting_structure": "a calculated one from the Alexandria database"}, "ground_state": {"method": "r²SCAN", "program": "our DFT code", "energy_above_hull_meV_per_atom": 0, "magnetic_order": "none"}, "notes_on_the_results": {"notes": ["Within 1.5 eV of the Fermi level the density of states, per eV and atom and averaged over about 0.1 eV, is highest (0.70) at +0.80 eV. Within 1.5 eV of the Fermi level it is lowest (0.037) at −0.05 eV.", "The remaining notes are on the crystal's structure and ground state.", "The ground state's bands, in r²SCAN, touch or overlap only slightly, and that functional can close a real gap."]}, "run_times": {"this_property": ["Our DFT code, r²SCAN single point with density of states, 2 runs (12 atoms, 6×6×6 k-mesh, 12×12×12 k-mesh for the density of states): 33 to 43 s each on 16 vCPUs (Intel Xeon).", "Of these, the runs added for the analysis of the shells (methods run: r²SCAN) used 11 vCPU-minutes.", "Of these, the runs added for the analysis of the Fermi level (methods run: r²SCAN) used 8.8 vCPU-minutes.", "A calculation may also rest on runs that weren't added for it."]}}